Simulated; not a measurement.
{"formula": "C10H9AgF3N3O3S", "space_group": "P-1", "property": "surface energy and band edges", "of": {"face": "(1 -1 2)", "termination": "2 F, with half a plane of H at 0.25 Å, CN (out of CONH) at 0.76 Å, C (out of C4ON) at 0.93 Å, F (out of CF) at 1.21 Å, C at 1.32 Å, CO (out of CONS) at 1.55 Å, half a plane of C4H6 at 1.83 Å, NS (out of CONS) at 2.16 Å, C (out of CF) at 2.54 Å, C3ON (out of C4ON) at 2.74 Å, OH (out of CONH) at 2.95 Å, Ag at 3.07 Å, H at 3.16 Å, half a plane of H at 3.45 Å and 2 F at 4.08 Å beneath it as cut"}, "method": {"name": "r²SCAN+rVV10 on a slab", "program": "dft"}, "notes": ["The cut isn't flat, but goes round some atoms.", "The cut breaks 1.3 Ag–N (2.26 Å) bonds per nm², for the two new faces together.", "The slab is bare and stoichiometric. A learned potential (PET-OMat) chose its cut and starting positions, from which r²SCAN+rVV10 relaxed it, with its middle held.", "The remaining notes are on the crystal's structure and ground state.", "r²SCAN+rVV10 puts Cu's and Ag's filled d levels too high, so such a compound's gap is typically 0.6 to 1.1 eV too narrow, and can close."], "caution": "Some of these results are doubtful; see the notes after them.", "structure": {"cell": {"a": 7.599, "b": 7.922, "c": 11.637, "alpha": 89.06, "beta": 97.56, "gamma": 110.47}, "sites": [["Ag", "2i", 0.1601, 0.413, 0.2271], ["C", "2i", 0.1067, 0.8019, 0.163], ["C", "2i", 0.154, -0.0064, 0.1806], ["C", "2i", 0.1576, 0.642, 0.5998], ["C", "2i", 0.1948, 0.7529, 0.0655], ["C", "2i", 0.2033, 0.1643, 0.5975], ["C", "2i", 0.249, 0.8655, 0.974], ["C", "2i", 0.2887, 0.5378, 0.9875], ["C", "2i", 0.3262, 0.706, 0.5446], ["C", "2i", 0.3265, 0.8095, 0.8868], ["C", "2i", 0.3463, 0.6418, 0.8933], ["O", "2i", 0.3202, 0.2219, 0.8189], ["O", "2i", 0.4844, 0.8651, 0.3036], ["O", "2i", 0.505, 0.563, 0.3162], ["N", "2i", 0.0227, 0.5935, 0.6444], ["N", "2i", 0.1903, 0.1464, 0.1941], ["N", "2i", 0.2148, 0.5912, 0.0724], ["H", "2i", 0.0484, 0.2593, 0.8517], ["H", "2i", 0.1546, 0.749, 0.2438], ["H", "2i", 0.234, 0.9965, 0.9706], ["H", "2i", 0.313, 0.8009, 0.478], ["H", "2i", 0.3037, 0.4068, 0.9967], ["H", "2i", 0.3721, 0.8977, 0.8159], ["H", "2i", 0.4056, 0.5913, 0.8276], ["H", "2i", 0.4477, 0.7738, 0.6094], ["H", "2i", 0.35, 0.5935, 0.5046], ["S", "2i", 0.4065, 0.2488, 0.7128], ["F", "2i", 0.0745, 0.2419, 0.6068], ["F", "2i", 0.1185, 0.9862, 0.6052], ["F", "2i", 0.2595, 0.1977, 0.4927]], "relaxed_in": "r²SCAN+rVV10", "starting_structure": "a measured one from the Crystallography Open Database", "slab": {"atoms": 300, "thickness_A": 20.4, "surface_cell": {"a": 8.85, "b": 18.01, "gamma": 91.8}}}, "values": {"surface_energy_J_per_m2": null, "ionisation_energy_eV": null, "electron_affinity_eV": null}, "ground_state": {"method": "r²SCAN+rVV10", "program": "dft", "energy_above_hull_meV_per_atom": 324, "magnetic_order": "none"}, "notes_on_the_results": {"notes": ["More than 3.5 Å below the face, neighbouring atoms move 0.6 Å against each other as the slab relaxes, so it may no longer be a piece of this crystal. So its figures are unreliable, and none is given as a value.", "The remaining notes are on the crystal's structure and ground state.", "Its volume ends 7% smaller than in the measured structure from which it began. The calculation leaves out thermal and zero-point expansion."], "on_the_method": {"known_error": "None applies, since it gives no value."}}, "run_times": {"this_property": ["The learned potential PET-OMat, first guess at the structure, which DFT may not use (60 atoms): 56 s on 4 vCPUs (AMD EPYC).", "The learned potential PET-OMat, screening and relaxations of candidate slabs, 2 runs: 11 min (at most 200 atoms, 3 faces) and 22 min (at most 128 atoms, 10 faces) on 16 vCPUs (AMD EPYC).", "r²SCAN+rVV10 relaxation in a fixed cell, 4 runs (2 k-points, cell with vacuum): from 3.1 min (180 atoms, 17 steps) to 5.3 min (300 atoms, 15 steps) on 16 vCPUs (AMD EPYC), summing to 18 min.", "r²SCAN+rVV10 single point, 6 runs: from 18 s (60 atoms, 36 k-points) to 2.2 min (300 atoms, 6 k-points, cell with vacuum) on 16 vCPUs (AMD EPYC), summing to 7.7 min.", "r²SCAN+rVV10 single point with band energies, 4 runs: from 8 s (60 atoms, 12 k-points, bands at 1 k-point) to 4.7 min (300 atoms, 6 k-points, bands at 11 k-points, cell with vacuum) on 16 vCPUs (AMD EPYC), summing to 9.3 min.", "HSE06 single point with band energies (60 atoms, 12 k-points, bands at 2 k-points): 19 s on 32 vCPUs (AMD EPYC).", "HSE06 single point (180 atoms, 2 k-points, cell with vacuum): 3.5 min on 16 vCPUs (AMD EPYC).", "Together these used 19 vCPU-hours.", "These runs were for 2 cuts of its faces together."]}}